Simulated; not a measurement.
{"formula": "Na2La2PaSe6", "space_group": "C2/m", "property": "magnetic ordering temperature, exchange couplings and magnons", "method": {"name": "r²SCAN+rVV10 fit to collinear orders' energies, with a classical Monte Carlo", "program": "The DFT code and UppASD 6.0.2", "known_error": "Our tests had too few crystals with such spins to give its error."}, "notes": ["These values belong to the calculated collinear order, which may well not be the real one, and another order would have others.", "The couplings are from the energies of collinear orders, with the relaxed crystal held. 10 runs were made, in cells of up to 22 atoms. The k-meshes have 30 to 32 points.", "The Curie–Weiss temperature is much rougher than an ordering temperature, and can have the wrong sign where couplings compete.", "With the same couplings, quantum spins S would have mean-field and Curie–Weiss temperatures (S + 1)/S times as large as these classical ones.", "The remaining notes are on the crystal's structure and ground state.", "Few compounds of Pa have been made, so a missing competing phase is likelier than usual.", "A partly filled 5f shell has several states in r²SCAN, and a calculation can end in one that is up to 0.1 eV per atom above the lowest, with another gap and another ranking of the magnetic orders.", "r²SCAN puts the filled 5f levels of protactinium too high and the empty ones too low, so the real gap may be much wider than r²SCAN's.", "With spin–orbit coupling a gap in r²SCAN+rVV10 is usually too narrow, so it needn't be nearer the real one than the gap without.", "r²SCAN+rVV10 can choose the wrong magnetic order, or give one to a crystal that really has none."], "caution": "Some of these results are doubtful; see the notes after them.", "values": {"curie_temperature_K": null}, "structure": {"cell": {"a": 7.527, "b": 12.883, "c": 7.193, "beta": 110.24}, "sites": [["Na", "4g", 0, 0.1695, 0], ["La", "4h", 0, 0.3352, 0.5], ["Pa", "2c", 0, 0, 0.5], ["Se", "4i", 0.236, 0, 0.2632], ["Se", "8j", 0.2372, 0.1618, 0.7365]], "relaxed_in": "r²SCAN+rVV10", "starting_structure": "a calculated one from the Alexandria database"}, "ground_state": {"method": "r²SCAN+rVV10", "program": "dft", "energy_above_hull_meV_per_atom": 63, "magnetic_order": "ferromagnetic", "kind_of_order_is_decided_in_this_method": false}, "notes_on_the_results": {"notes": ["Because of the f moments of Pa, none of the figures below is given as a value.", "They are fitted to E = −Σ J e·e over pairs of unit vectors, so a positive J favours parallel spins. There are 4 couplings, out to 8.4 Å, which take in those of longer bonds. Of the couplings, 1 is too small to tell from none, and taken as none. The fit misses the energies by 0.04 meV per spin, where those energies span 1.7 meV per spin. So large a misfit could hide weak couplings that matter, so the results are rough. The spins are Pa 1.0 μB, by the orders' net moments. Spin–orbit coupling is left out, and the functional describes the f moments of Pa badly, so what follows may be far from the truth.", "The chief couplings in meV, each with the first atom's number of such neighbours: Pa–Pa +0.06 (2 at 7.19 Å), +0.39 (4 at 7.46 Å), +0.31 (2 at 7.53 Å).", "All of one atom's couplings add up to: Pa +2.30 meV.", "In the model this order is stable against every small turn, so no spiral, canting or other order lies lower.", "In a classical Monte Carlo (UppASD) it orders at 5.9 K, against 8.9 K in mean field. The Curie–Weiss temperature is +8.9 K for these classical spins.", "Magnons, by UppASD's linear spin-wave theory without anisotropy: their band is 7.0 meV wide, and the stiffness D of ħω = Dq² is 27 meV Å², the geometric mean of three principal values that run from 5.4 to 65. That is an exchange stiffness A of 0.03 pJ/m.", "The remaining notes are on the crystal's structure and ground state.", "The ground state's moments on protactinium are the spins alone, without the orbital moments that spin–orbit coupling brings. The real moments on protactinium, and their order, may be quite different, or they may vanish.", "The magnetic order is undecided, since the lowest states are too close to rank with confidence. The spins lie 7.2 Å or more apart and hardly couple, so they would be paramagnetic at all but the lowest temperatures."]}, "run_times": {"this_property": ["r²SCAN+rVV10 single point, 10 runs (22 atoms, spin-polarised): from 16 s (32 k-points) to 37 s (30 k-points) on 16 vCPUs (Intel Xeon), summing to 4.5 min.", "UppASD, classical Heisenberg Monte Carlo temperature scan with the model's ground state and spin waves (1 spin and 4 couplings per cell, supercells of some thousands of spins): 22 s on 16 vCPUs (AMD EPYC).", "Together these used 77 vCPU-minutes."]}}